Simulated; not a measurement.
{"formula": "Sc0.233Ca0.767Ge", "space_group": "Cmcm", "property": "random alloy", "of": {"alloy": "Sc1-xCaxGe", "x": 0.767}, "method": {"name": "r²SCAN on a special quasirandom cell of 60 atoms, at 0 K and without the entropy of mixing", "program": "The DFT code, and icet 4.0 for the arrangement", "known_error": "We have no test on such alloys, and in our tests on eight alloys of two metals, the mixing energy missed the measured or fitted one by 17 meV per atom on average, and by 48 in Cu–Au."}, "notes": ["Neither end member was found to have moments, and the cell was calculated without spin.", "The formation energy is relative to fcc Ca, hcp Sc (ferromagnetic in r²SCAN, unlike the real metal; the moments lower that metal by about 40 meV per Sc atom) and diamond Ge."], "values": {"mixing_energy_meV_per_atom": 56.3, "interaction_parameter_eV_per_shared_site": 0.63, "formation_energy_eV_per_atom": -0.732, "density_g_per_cm3": 4.09, "volume_Å3_per_atom": 23.13, "volume_above_vegards_law_percent": -0.5}, "structure": {"cell": {"a": 4.419, "b": 10.632, "c": 3.938}, "sites": [[{"Sc": 0.233, "Ca": 0.767}, "4c", 0, 0.1369, 0.25], ["Ge", "4c", 0, 0.4207, 0.25]], "relaxed_in": "r²SCAN", "starting_structure": "one between the relaxed ScGe and CaGe, both begun in the structure of ScGe, which is a calculated one from the Materials Project"}, "ground_state": {"method": "r²SCAN", "program": "dft", "energy_above_hull_meV_per_atom": 56}, "notes_on_the_results": {"notes": ["The mixing energy takes the end members on the cell's own k-points, and would be 56.4 meV per atom with them on their usual meshes. In our tests on small cells of metals, the k-points left errors of up to 4 meV per atom in the mixing energy.", "The structure is the supercell's average, in ScGe's symmetry, and the atoms lie up to 0.30 Å from its sites. A learned potential took the relaxation's first steps, and DFT finished it."]}, "run_times": {"this_property": ["r²SCAN single point, 4 runs (4 atoms): from 4 s (400 k-points, light settings) to 10 s (400 k-points, spin-polarised, light settings) on 4 vCPUs, summing to 30 s.", "r²SCAN single point (4 atoms, 1,200 k-points): 13 s on 16 vCPUs (Intel Xeon).", "r²SCAN relaxation (4 atoms, 480 k-points, 5 steps): 6 s on 4 vCPUs (AMD EPYC 9R45).", "r²SCAN relaxation (4 atoms, 2,880 k-points, 5 steps): 9 s on 16 vCPUs (AMD EPYC).", "r²SCAN single point with band energies (4 atoms, 576 k-points, bands at 462 k-points): 25 s on 4 vCPUs (Intel Xeon Platinum 8488C).", "The learned potential PET-MAD, first guess at the structure, which DFT may not use (4 atoms): 10 s on 4 vCPUs (AMD EPYC).", "r²SCAN single point, 4 runs (4 atoms): from 8 s (336 k-points, light settings) to 12 s (336 k-points, spin-polarised, light settings) on 4 vCPUs (Intel Xeon), summing to 40 s.", "r²SCAN single point, 2 runs: 9 s (4 atoms, 1,200 k-points) and 5.0 min (60 atoms, 80 k-points) on 16 vCPUs.", "r²SCAN relaxation, 3 runs (4 atoms): from 7 s (160 k-points, 2 steps) to 16 s (420 k-points, 5 steps) on 4 vCPUs (Intel Xeon), summing to 35 s.", "r²SCAN relaxation, 2 runs: 28 s (4 atoms, 2,400 k-points, 4 steps) and 3.0 min (60 atoms, 36 k-points, 5 steps) on 16 vCPUs (Intel Xeon).", "r²SCAN single point with band energies (4 atoms, 448 k-points, bands at 347 k-points): 20 s on 4 vCPUs (Intel Xeon).", "The learned potential PET-MAD, relaxations of the shaken end members, with the choice of their supercell (60 atoms): 36 s on 4 vCPUs (Intel Xeon).", "icet and the learned potential PET-MAD, search for a special quasirandom structure, and its relaxation to start DFT from (60 atoms): 40 s on 4 vCPUs (Intel Xeon).", "Together these used 2.7 vCPU-hours.", "Its runs, timed or not, include those on its pure end members."]}}